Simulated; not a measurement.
{"material": "amorphous Ba₂La₂O₅ on 4H-SiC", "family": "amorphous insulators on GaN and silicon carbide", "design": {"channel": "4H-SiC", "host": "Ba", "guest": "La", "share": 0.5, "nitrogen": 0}, "what": "one periodic stack of amorphous Ba₂La₂O₅ and 4H-SiC(0001), with two interfaces", "formula": "Ba18La18C120H24O57Si120", "method": "Quenched from the melt with the learned potential PET-MAD, and partly relaxed in r²SCAN with the channel's inner planes held. The barriers use this stack's line-up, HSE06 edges for the channel, and dielectric-dependent PBE0 edges for the vibrating glass. The channel is two mirrored halves, whose backs are capped with hydrogen and face each other across a gap.", "check_against_measurements": {"summary": "Barriers for holes were compared with 18 photoemission values from three groups, mostly of simple oxides on GaN. A change of insulator within one group's values was 0.63 eV off, against 1.03 eV for predicting no change, but among the metal oxides alone it was hardly better than predicting no change. Barriers for electrons failed the same check (1.6 eV off, no better than no change), and oxynitrides, the interface's own dipole and the other properties are unchecked.", "properties": {"barrier for holes": {"bar": "missed, with an error in a change of 0.63 eV, where 0.5 was allowed and predicting no change gives 1.03", "least_change_taken_as_resolved": "0.65 eV"}}, "failed": {"barrier for electrons": "an error in a change of 1.63 eV, against a bar of 0.50 and 1.60 for predicting no change"}}, "known_limit": "Against 12 measured cases on GaN and SiC, ten of this method's conduction edges were within about 0.8 eV, as often high as low. MgO's was about 3 eV too low, and that of an oxide of Al and Ti 1.5 eV too high. So a change in the barrier for electrons between insulators was no better than predicting none.", "caveats": ["By our own rule, a cell is partly crystallised if its cations' strongest Bragg peak is over half a perfect crystal's. Glassy ones have 0.15 to 0.4 of it, and some lie between.", "The hybrid's gaps of these glasses can miss those of real films by about 2 eV either way. Silica's is 9.9 eV against a measured 8.9 (Afanas'ev and Stesmans, 2000), and MgO's barriers on GaN are 2.3 eV for holes and 0.1 for electrons, against a measured 1.2 and 2.8 (Supardan and colleagues, 2019)."], "quench_ps": 13.8, "partly_crystallised": false, "strongest_bragg_peak_of_the_cations": 0.428, "barriers_ev": {"electrons": -0.445, "holes": 1.553}, "r2scan_gap_at_one_k_point_ev": 1.605, "largest_force_left_ev_angstrom": 0.406, "structure_from_learned_potential": {"lattice_angstrom": [[9.228, 5.328, 0.0], [-9.228, 5.328, 0.0], [0.0, 0.0, 49.466]], "sites_fractional": [["Si", 0.0001, 0.5036, 0.5554], ["Si", 0.1684, 0.8374, 0.5572], ["Si", 0.0044, 0.0043, 0.5554], ["Si", 0.1651, 0.3318, 0.5439], ["Si", 0.3284, 0.664, 0.5558], ["Si", 0.3369, 0.1808, 0.5556], ["Si", 0.5032, 0.5015, 0.5458], ["Si", 0.6575, 0.8306, 0.556], ["Si", 0.4995, 0.0059, 0.557], ["Si", 0.6716, 0.3391, 0.5554], ["Si", 0.8357, 0.6709, 0.556], ["Si", 0.831, 0.1627, 0.5558], ["C", 0.1668, 0.6688, 0.5422], ["C", 0.3342, 0.0083, 0.5435], ["C", 0.168, 0.1673, 0.5399], ["C", 0.3343, 0.501, 0.5406], ["C", 0.4946, 0.8344, 0.5427], ["C", 0.5045, 0.3359, 0.5403], ["C", 0.6676, 0.6705, 0.5413], ["C", 0.8311, 0.9969, 0.5428], ["C", 0.6681, 0.1692, 0.5425], ["C", 0.8349, 0.5041, 0.5418], ["C", 0.0018, 0.8365, 0.5424], ["C", 0.9982, 0.3333, 0.5416], ["Si", 0.1667, 0.6684, 0.504], ["Si", 0.3334, 0.0011, 0.5045], ["Si", 0.1665, 0.1647, 0.502], ["Si", 0.3338, 0.5014, 0.5014], ["Si", 0.4987, 0.8347, 0.5041], ["Si", 0.5013, 0.3325, 0.5022], ["Si", 0.6682, 0.6684, 0.5026], ["Si", 0.832, 0.9988, 0.5041], ["Si", 0.6666, 0.1664, 0.504], ["Si", 0.8342, 0.5013, 0.5038], ["Si", 0.0005, 0.8334, 0.5041], ["Si", 0.998, 0.3329, 0.5025], ["C", 0.1667, 0.5, 0.4905], ["C", 0.3333, 0.8333, 0.4905], ["C", 0.1667, 1.0, 0.4905], ["C", 0.3333, 0.3333, 0.4905], ["C", 0.5, 0.6667, 0.4905], ["C", 0.5, 0.1667, 0.4905], ["C", 0.6667, 0.5, 0.4905], ["C", 0.8333, 0.8333, 0.4905], ["C", 0.6667, 1.0, 0.4905], ["C", 0.8333, 0.3333, 0.4905], ["C", 0.0, 0.6667, 0.4905], ["C", 0.0, 0.1667, 0.4905], ["Si", 0.1667, 0.5, 0.4522], ["Si", 0.3333, 0.8333, 0.4522], ["Si", 0.1667, 1.0, 0.4522], ["Si", 0.3333, 0.3333, 0.4522], ["Si", 0.5, 0.6667, 0.4522], ["Si", 0.5, 0.1667, 0.4522], ["Si", 0.6667, 0.5, 0.4522], ["Si", 0.8333, 0.8333, 0.4522], ["Si", 0.6667, 1.0, 0.4522], ["Si", 0.8333, 0.3333, 0.4522], ["Si", 0.0, 0.6667, 0.4522], ["Si", 0.0, 0.1667, 0.4522], ["C", 0.1667, 0.6667, 0.4395], ["C", 0.3333, 0.0, 0.4395], ["C", 0.1667, 0.1667, 0.4395], ["C", 0.3333, 0.5, 0.4395], ["C", 0.5, 0.8333, 0.4395], ["C", 0.5, 0.3333, 0.4395], ["C", 0.6667, 0.6667, 0.4395], ["C", 0.8333, 0.0, 0.4395], ["C", 0.6667, 0.1667, 0.4395], ["C", 0.8333, 0.5, 0.4395], ["C", 0.0, 0.8333, 0.4395], ["C", 0.0, 0.3333, 0.4395], ["Si", 0.1667, 0.6667, 0.4013], ["Si", 0.3333, 0.0, 0.4013], ["Si", 0.1667, 0.1667, 0.4013], ["Si", 0.3333, 0.5, 0.4013], ["Si", 0.5, 0.8333, 0.4013], ["Si", 0.5, 0.3333, 0.4013], ["Si", 0.6667, 0.6667, 0.4013], ["Si", 0.8333, 0.0, 0.4013], ["Si", 0.6667, 0.1667, 0.4013], ["Si", 0.8333, 0.5, 0.4013], ["Si", 0.0, 0.8333, 0.4013], ["Si", 0.0, 0.3333, 0.4013], ["C", 1.0, 0.5, 0.3887], ["C", 0.1667, 0.8333, 0.3887], ["C", 0.0, 0.0, 0.3887], ["C", 0.1667, 0.3333, 0.3887], ["C", 0.3333, 0.6667, 0.3887], ["C", 0.3333, 0.1667, 0.3887], ["C", 0.5, 0.5, 0.3887], ["C", 0.6667, 0.8333, 0.3887], ["C", 0.5, 1.0, 0.3887], ["C", 0.6667, 0.3333, 0.3887], ["C", 0.8333, 0.6667, 0.3887], ["C", 0.8333, 0.1667, 0.3887], ["Si", 1.0, 0.5, 0.3504], ["Si", 0.1667, 0.8333, 0.3504], ["Si", 0.0, 0.0, 0.3504], ["Si", 0.1667, 0.3333, 0.3504], ["Si", 0.3333, 0.6667, 0.3504], ["Si", 0.3333, 0.1667, 0.3504], ["Si", 0.5, 0.5, 0.3504], ["Si", 0.6667, 0.8333, 0.3504], ["Si", 0.5, 1.0, 0.3504], ["Si", 0.6667, 0.3333, 0.3504], ["Si", 0.8333, 0.6667, 0.3504], ["Si", 0.8333, 0.1667, 0.3504], ["C", 0.1667, 0.6667, 0.3376], ["C", 0.3333, 0.0, 0.3376], ["C", 0.1667, 0.1667, 0.3376], ["C", 0.3333, 0.5, 0.3376], ["C", 0.5, 0.8333, 0.3376], ["C", 0.5, 0.3333, 0.3376], ["C", 0.6667, 0.6667, 0.3376], ["C", 0.8333, 0.0, 0.3376], ["C", 0.6667, 0.1667, 0.3376], ["C", 0.8333, 0.5, 0.3376], ["C", 0.0, 0.8333, 0.3376], ["C", 0.0, 0.3333, 0.3376], ["H", 0.1667, 0.6667, 0.316], ["H", 0.3333, 0.0, 0.316], ["H", 0.1667, 0.1667, 0.316], ["H", 0.3333, 0.5, 0.316], ["H", 0.5, 0.8333, 0.316], ["H", 0.5, 0.3333, 0.316], ["H", 0.6667, 0.6667, 0.316], ["H", 0.8333, 0.0, 0.316], ["H", 0.6667, 0.1667, 0.316], ["H", 0.8333, 0.5, 0.316], ["H", 0.0, 0.8333, 0.316], ["H", 0.0, 0.3333, 0.316], ["Si", 0.0047, 0.5071, 0.9987], ["Si", 0.1642, 0.8362, 0.9998], ["Si", 0.9939, 0.9985, 0.9996], ["Si", 0.1628, 0.3333, 0.9983], ["Si", 0.3341, 0.6755, 0.9993], ["Si", 0.3268, 0.1662, 0.9993], ["Si", 0.5062, 0.5001, 0.9994], ["Si", 0.6654, 0.8346, 0.9997], ["Si", 0.4967, 0.0084, 0.9985], ["Si", 0.6716, 0.3365, 0.0001], ["Si", 0.8338, 0.6673, 0.0051], ["Si", 0.8293, 0.1643, 0.9987], ["C", 0.1671, 0.6704, 0.0128], ["C", 0.3297, 0.0022, 0.0127], ["C", 0.1617, 0.1671, 0.0122], ["C", 0.3353, 0.503, 0.0106], ["C", 0.5007, 0.8398, 0.0119], ["C", 0.5001, 0.3321, 0.0122], ["C", 0.6655, 0.6681, 0.0135], ["C", 0.8305, 0.0, 0.0129], ["C", 0.6663, 0.1687, 0.0127], ["C", 0.8366, 0.5015, 0.0133], ["C", 0.9996, 0.8364, 0.0138], ["C", 0.998, 0.3356, 0.0114], ["Si", 0.1669, 0.6672, 0.0507], ["Si", 0.3329, 0.0004, 0.0506], ["Si", 0.1655, 0.1668, 0.0505], ["Si", 0.3336, 0.5004, 0.0499], ["Si", 0.5002, 0.8349, 0.0503], ["Si", 0.4996, 0.3326, 0.0506], ["Si", 0.6663, 0.6669, 0.0515], ["Si", 0.8328, 0.0003, 0.0507], ["Si", 0.6664, 0.1666, 0.0506], ["Si", 0.8342, 0.4999, 0.0514], ["Si", 0.0002, 0.8341, 0.0515], ["Si", 0.9997, 0.3337, 0.0501], ["C", 0.1667, 0.5, 0.0635], ["C", 0.3333, 0.8333, 0.0635], ["C", 0.1667, 1.0, 0.0635], ["C", 0.3333, 0.3333, 0.0635], ["C", 0.5, 0.6667, 0.0635], ["C", 0.5, 0.1667, 0.0635], ["C", 0.6667, 0.5, 0.0635], ["C", 0.8333, 0.8333, 0.0635], ["C", 0.6667, 1.0, 0.0635], ["C", 0.8333, 0.3333, 0.0635], ["C", 0.0, 0.6667, 0.0635], ["C", 0.0, 0.1667, 0.0635], ["Si", 0.1667, 0.5, 0.1018], ["Si", 0.3333, 0.8333, 0.1018], ["Si", 0.1667, 1.0, 0.1018], ["Si", 0.3333, 0.3333, 0.1018], ["Si", 0.5, 0.6667, 0.1018], ["Si", 0.5, 0.1667, 0.1018], ["Si", 0.6667, 0.5, 0.1018], ["Si", 0.8333, 0.8333, 0.1018], ["Si", 0.6667, 1.0, 0.1018], ["Si", 0.8333, 0.3333, 0.1018], ["Si", 0.0, 0.6667, 0.1018], ["Si", 0.0, 0.1667, 0.1018], ["C", 0.1667, 0.6667, 0.1146], ["C", 0.3333, 0.0, 0.1146], ["C", 0.1667, 0.1667, 0.1146], ["C", 0.3333, 0.5, 0.1146], ["C", 0.5, 0.8333, 0.1146], ["C", 0.5, 0.3333, 0.1146], ["C", 0.6667, 0.6667, 0.1146], ["C", 0.8333, 0.0, 0.1146], ["C", 0.6667, 0.1667, 0.1146], ["C", 0.8333, 0.5, 0.1146], ["C", 0.0, 0.8333, 0.1146], ["C", 0.0, 0.3333, 0.1146], ["Si", 0.1667, 0.6667, 0.1527], ["Si", 0.3333, 0.0, 0.1527], ["Si", 0.1667, 0.1667, 0.1527], ["Si", 0.3333, 0.5, 0.1527], ["Si", 0.5, 0.8333, 0.1527], ["Si", 0.5, 0.3333, 0.1527], ["Si", 0.6667, 0.6667, 0.1527], ["Si", 0.8333, 0.0, 0.1527], ["Si", 0.6667, 0.1667, 0.1527], ["Si", 0.8333, 0.5, 0.1527], ["Si", 0.0, 0.8333, 0.1527], ["Si", 0.0, 0.3333, 0.1527], ["C", 1.0, 0.5, 0.1653], ["C", 0.1667, 0.8333, 0.1653], ["C", 0.0, 0.0, 0.1653], ["C", 0.1667, 0.3333, 0.1653], ["C", 0.3333, 0.6667, 0.1653], ["C", 0.3333, 0.1667, 0.1653], ["C", 0.5, 0.5, 0.1653], ["C", 0.6667, 0.8333, 0.1653], ["C", 0.5, 1.0, 0.1653], ["C", 0.6667, 0.3333, 0.1653], ["C", 0.8333, 0.6667, 0.1653], ["C", 0.8333, 0.1667, 0.1653], ["Si", 1.0, 0.5, 0.2036], ["Si", 0.1667, 0.8333, 0.2036], ["Si", 0.0, 0.0, 0.2036], ["Si", 0.1667, 0.3333, 0.2036], ["Si", 0.3333, 0.6667, 0.2036], ["Si", 0.3333, 0.1667, 0.2036], ["Si", 0.5, 0.5, 0.2036], ["Si", 0.6667, 0.8333, 0.2036], ["Si", 0.5, 1.0, 0.2036], ["Si", 0.6667, 0.3333, 0.2036], ["Si", 0.8333, 0.6667, 0.2036], ["Si", 0.8333, 0.1667, 0.2036], ["C", 0.1667, 0.6667, 0.2164], ["C", 0.3333, 0.0, 0.2164], ["C", 0.1667, 0.1667, 0.2164], ["C", 0.3333, 0.5, 0.2164], ["C", 0.5, 0.8333, 0.2164], ["C", 0.5, 0.3333, 0.2164], ["C", 0.6667, 0.6667, 0.2164], ["C", 0.8333, 0.0, 0.2164], ["C", 0.6667, 0.1667, 0.2164], ["C", 0.8333, 0.5, 0.2164], ["C", 0.0, 0.8333, 0.2164], ["C", 0.0, 0.3333, 0.2164], ["H", 0.1667, 0.6667, 0.238], ["H", 0.3333, 0.0, 0.238], ["H", 0.1667, 0.1667, 0.238], ["H", 0.3333, 0.5, 0.238], ["H", 0.5, 0.8333, 0.238], ["H", 0.5, 0.3333, 0.238], ["H", 0.6667, 0.6667, 0.238], ["H", 0.8333, 0.0, 0.238], ["H", 0.6667, 0.1667, 0.238], ["H", 0.8333, 0.5, 0.238], ["H", 0.0, 0.8333, 0.238], ["H", 0.0, 0.3333, 0.238], ["La", 0.571, 0.6104, 0.7504], ["O", 0.5313, 0.5027, 0.9666], ["O", 0.4568, 0.6674, 0.7922], ["O", 0.4258, 0.6204, 0.6506], ["O", 0.4242, 0.3738, 0.766], ["O", 0.5049, 0.0135, 0.59], ["O", 0.3164, 0.17, 0.9666], ["Ba", 0.3295, 0.774, 0.8363], ["O", 0.1252, 0.5972, 0.7193], ["O", 0.44, 0.0661, 0.7333], ["O", 0.7363, 0.259, 0.7087], ["Ba", 0.6551, 0.7297, 0.6822], ["O", 0.7777, 0.6772, 0.6463], ["O", 0.0248, 0.837, 0.9145], ["Ba", 0.578, 0.9285, 0.9321], ["Ba", 0.3124, 0.8361, 0.6964], ["La", 0.162, 0.7142, 0.9316], ["O", 0.8232, 0.6741, 0.5882], ["La", 0.3534, 0.513, 0.941], ["La", 0.1158, 0.0387, 0.8307], ["Ba", 0.8384, 0.9075, 0.6196], ["Ba", 0.8733, 0.1514, 0.6764], ["O", 0.8408, 0.1649, 0.5884], ["Ba", 0.2062, 0.4635, 0.6746], ["O", 0.0427, 0.5128, 0.7835], ["Ba", 0.1022, 0.3322, 0.6081], ["La", 0.9145, 0.7122, 0.8746], ["O", 0.9317, 0.3598, 0.6434], ["La", 0.6579, 0.0315, 0.7377], ["O", 0.9133, 0.2315, 0.7492], ["O", 0.718, 0.77, 0.9057], ["O", 0.6951, 0.3532, 0.9674], ["O", 0.661, 0.9892, 0.6451], ["La", 0.5185, 0.6154, 0.8765], ["O", 0.9755, 0.9764, 0.967], ["Ba", 0.8186, 0.0284, 0.874], ["O", 0.2974, 0.5394, 0.8509], ["O", 0.6333, 0.8057, 0.5882], ["O", 0.0358, 0.0365, 0.5872], ["O", 0.4246, 0.3937, 0.9094], ["Ba", 0.1226, 0.1261, 0.9275], ["La", 0.8285, 0.7578, 0.9453], ["O", 0.7775, 0.7436, 0.7775], ["O", 0.8574, 0.2964, 0.8442], ["O", 0.4867, 0.7651, 0.7297], ["La", 0.6878, 0.8456, 0.809], ["O", 0.988, 0.5418, 0.9009], ["La", 0.549, 0.286, 0.6953], ["O", 0.1458, 0.8338, 0.9675], ["O", 0.8044, 0.961, 0.717], ["La", 0.8683, 0.3297, 0.9344], ["O", 0.0104, 0.5228, 0.9656], ["O", 0.6837, 0.5412, 0.8557], ["O", 0.9961, 0.486, 0.5874], ["O", 0.73, 0.3584, 0.7787], ["O", 0.3789, 0.1722, 0.8182], ["La", 0.4347, 0.8051, 0.6216], ["O", 0.6646, 0.0305, 0.7866], ["O", 0.6629, 0.3462, 0.5878], ["O", 0.5766, 0.8348, 0.8519], ["O", 0.5333, 0.252, 0.6509], ["O", 0.1595, 0.3328, 0.9653], ["Ba", 0.2601, 0.0569, 0.6243], ["O", 0.4902, 0.0279, 0.9662], ["Ba", 0.8683, 0.6033, 0.8061], ["O", 0.1237, 0.2189, 0.6554], ["La", 0.8881, 0.2578, 0.7975], ["Ba", 0.3019, 0.397, 0.8087], ["O", 0.351, 0.6731, 0.9091], ["O", 0.3436, 0.2318, 0.5865], ["Ba", 0.5735, 0.5042, 0.6161], ["Ba", 0.9873, 0.6375, 0.6256], ["La", 0.5083, 0.2676, 0.9379], ["O", 0.2606, 0.8199, 0.649], ["O", 0.333, 0.6897, 0.9664], ["Ba", 0.6111, 0.2794, 0.8593], ["O", 0.1722, 0.8375, 0.5897], ["O", 0.8194, 0.153, 0.9662], ["O", 0.8746, 0.8747, 0.8428], ["O", 0.9889, 0.249, 0.9079], ["Ba", 0.283, 0.7142, 0.7624], ["La", 0.6998, 0.211, 0.6215], ["La", 0.488, 0.2072, 0.776], ["O", 0.6209, 0.5093, 0.7126], ["Ba", 0.0129, 0.0588, 0.7474], ["O", 0.6375, 0.1988, 0.9092], ["La", 0.9105, 0.438, 0.7383], ["La", 0.0722, 0.3999, 0.871], ["O", 0.0308, 0.1347, 0.7964], ["O", 0.0938, 0.7887, 0.8422], ["O", 0.6668, 0.8193, 0.967], ["O", 0.3182, 0.6251, 0.5876], ["O", 0.0971, 0.1931, 0.8582]]}, "structure_after_r2scan": {"lattice_angstrom": [[9.228, 5.328, 0.0], [-9.228, 5.328, 0.0], [0.0, 0.0, 49.466]], "sites_fractional": [["Si", 0.0005, 0.5002, 0.5554], ["Si", 0.1679, 0.8354, 0.5571], ["Si", 0.004, 0.0018, 0.5547], ["Si", 0.1656, 0.3309, 0.544], ["Si", 0.3299, 0.6638, 0.5559], ["Si", 0.3365, 0.1794, 0.5556], ["Si", 0.5029, 0.4996, 0.5457], ["Si", 0.6603, 0.83, 0.5558], ["Si", 0.5004, 0.0035, 0.5572], ["Si", 0.6725, 0.3362, 0.555], ["Si", 0.8369, 0.6678, 0.5556], ["Si", 0.8327, 0.1607, 0.5549], ["C", 0.1673, 0.6672, 0.5424], ["C", 0.3347, 0.0066, 0.5438], ["C", 0.1683, 0.1666, 0.5398], ["C", 0.3344, 0.5003, 0.5404], ["C", 0.4963, 0.8331, 0.5428], ["C", 0.5049, 0.3345, 0.5404], ["C", 0.668, 0.6682, 0.5414], ["C", 0.8317, 0.9951, 0.5421], ["C", 0.6684, 0.1668, 0.5424], ["C", 0.8358, 0.5017, 0.5416], ["C", 0.0019, 0.8343, 0.5421], ["C", 0.9989, 0.3318, 0.5409], ["Si", 0.1669, 0.6682, 0.5042], ["Si", 0.3336, 0.001, 0.5048], ["Si", 0.1664, 0.1647, 0.502], ["Si", 0.3338, 0.5014, 0.5013], ["Si", 0.4988, 0.8345, 0.5043], ["Si", 0.5015, 0.3325, 0.5023], ["Si", 0.6682, 0.6677, 0.5027], ["Si", 0.8319, 0.9983, 0.5039], ["Si", 0.6667, 0.166, 0.5041], ["Si", 0.8346, 0.501, 0.5038], ["Si", 0.0004, 0.8328, 0.5041], ["Si", 0.9982, 0.3326, 0.5024], ["C", 0.1667, 0.5, 0.4905], ["C", 0.3333, 0.8333, 0.4905], ["C", 0.1667, 1.0, 0.4905], ["C", 0.3333, 0.3333, 0.4905], ["C", 0.5, 0.6667, 0.4905], ["C", 0.5, 0.1667, 0.4905], ["C", 0.6667, 0.5, 0.4905], ["C", 0.8333, 0.8333, 0.4905], ["C", 0.6667, 1.0, 0.4905], ["C", 0.8333, 0.3333, 0.4905], ["C", 0.0, 0.6667, 0.4905], ["C", 0.0, 0.1667, 0.4905], ["Si", 0.1667, 0.5, 0.4522], ["Si", 0.3333, 0.8333, 0.4522], ["Si", 0.1667, 1.0, 0.4522], ["Si", 0.3333, 0.3333, 0.4522], ["Si", 0.5, 0.6667, 0.4522], ["Si", 0.5, 0.1667, 0.4522], ["Si", 0.6667, 0.5, 0.4522], ["Si", 0.8333, 0.8333, 0.4522], ["Si", 0.6667, 1.0, 0.4522], ["Si", 0.8333, 0.3333, 0.4522], ["Si", 0.0, 0.6667, 0.4522], ["Si", 0.0, 0.1667, 0.4522], ["C", 0.1667, 0.6667, 0.4395], ["C", 0.3333, 0.0, 0.4395], ["C", 0.1667, 0.1667, 0.4395], ["C", 0.3333, 0.5, 0.4395], ["C", 0.5, 0.8333, 0.4395], ["C", 0.5, 0.3333, 0.4395], ["C", 0.6667, 0.6667, 0.4395], ["C", 0.8333, 0.0, 0.4395], ["C", 0.6667, 0.1667, 0.4395], ["C", 0.8333, 0.5, 0.4395], ["C", 0.0, 0.8333, 0.4395], ["C", 0.0, 0.3333, 0.4395], ["Si", 0.1667, 0.6667, 0.4013], ["Si", 0.3333, 0.0, 0.4013], ["Si", 0.1667, 0.1667, 0.4013], ["Si", 0.3333, 0.5, 0.4013], ["Si", 0.5, 0.8333, 0.4013], ["Si", 0.5, 0.3333, 0.4013], ["Si", 0.6667, 0.6667, 0.4013], ["Si", 0.8333, 0.0, 0.4013], ["Si", 0.6667, 0.1667, 0.4013], ["Si", 0.8333, 0.5, 0.4013], ["Si", 0.0, 0.8333, 0.4013], ["Si", 0.0, 0.3333, 0.4013], ["C", 1.0, 0.5, 0.3887], ["C", 0.1667, 0.8333, 0.3887], ["C", 0.0, 0.0, 0.3887], ["C", 0.1667, 0.3333, 0.3887], ["C", 0.3333, 0.6667, 0.3887], ["C", 0.3333, 0.1667, 0.3887], ["C", 0.5, 0.5, 0.3887], ["C", 0.6667, 0.8333, 0.3887], ["C", 0.5, 1.0, 0.3887], ["C", 0.6667, 0.3333, 0.3887], ["C", 0.8333, 0.6667, 0.3887], ["C", 0.8333, 0.1667, 0.3887], ["Si", 1.0, 0.5, 0.3504], ["Si", 0.1667, 0.8333, 0.3504], ["Si", 0.0, 0.0, 0.3504], ["Si", 0.1667, 0.3333, 0.3504], ["Si", 0.3333, 0.6667, 0.3504], ["Si", 0.3333, 0.1667, 0.3504], ["Si", 0.5, 0.5, 0.3504], ["Si", 0.6667, 0.8333, 0.3504], ["Si", 0.5, 1.0, 0.3504], ["Si", 0.6667, 0.3333, 0.3504], ["Si", 0.8333, 0.6667, 0.3504], ["Si", 0.8333, 0.1667, 0.3504], ["C", 0.1667, 0.6667, 0.3376], ["C", 0.3333, 0.0, 0.3376], ["C", 0.1667, 0.1667, 0.3376], ["C", 0.3333, 0.5, 0.3376], ["C", 0.5, 0.8333, 0.3376], ["C", 0.5, 0.3333, 0.3376], ["C", 0.6667, 0.6667, 0.3376], ["C", 0.8333, 0.0, 0.3376], ["C", 0.6667, 0.1667, 0.3376], ["C", 0.8333, 0.5, 0.3376], ["C", 0.0, 0.8333, 0.3376], ["C", 0.0, 0.3333, 0.3376], ["H", 0.1667, 0.6667, 0.316], ["H", 0.3333, 0.0, 0.316], ["H", 0.1667, 0.1667, 0.316], ["H", 0.3333, 0.5, 0.316], ["H", 0.5, 0.8333, 0.316], ["H", 0.5, 0.3333, 0.316], ["H", 0.6667, 0.6667, 0.316], ["H", 0.8333, 0.0, 0.316], ["H", 0.6667, 0.1667, 0.316], ["H", 0.8333, 0.5, 0.316], ["H", 0.0, 0.8333, 0.316], ["H", 0.0, 0.3333, 0.316], ["Si", 0.0036, 0.5039, 0.9984], ["Si", 0.1642, 0.8336, 0.9997], ["Si", 0.9908, 0.9951, 0.9992], ["Si", 0.1673, 0.3363, 0.9967], ["Si", 0.3327, 0.6728, 0.9995], ["Si", 0.3254, 0.1625, 0.9995], ["Si", 0.5053, 0.4967, 0.9997], ["Si", 0.6632, 0.8331, 0.9999], ["Si", 0.497, 0.0068, 0.9985], ["Si", 0.67, 0.3337, 0.9997], ["Si", 0.8341, 0.6664, 0.0102], ["Si", 0.8304, 0.1634, 0.999], ["C", 0.1656, 0.6676, 0.0127], ["C", 0.3294, 0.9995, 0.0127], ["C", 0.1603, 0.1659, 0.0112], ["C", 0.3367, 0.5024, 0.0107], ["C", 0.4994, 0.8379, 0.012], ["C", 0.499, 0.3291, 0.0122], ["C", 0.6653, 0.6664, 0.0137], ["C", 0.8292, 0.9979, 0.0129], ["C", 0.6668, 0.1679, 0.0125], ["C", 0.8351, 0.4993, 0.0132], ["C", 1.0, 0.8352, 0.014], ["C", 0.0001, 0.3348, 0.0109], ["Si", 0.1669, 0.6667, 0.0506], ["Si", 0.333, 0.9997, 0.0505], ["Si", 0.1649, 0.1669, 0.0499], ["Si", 0.3334, 0.4998, 0.0498], ["Si", 0.5001, 0.8352, 0.0503], ["Si", 0.499, 0.3314, 0.0505], ["Si", 0.6656, 0.6669, 0.0521], ["Si", 0.8326, 0.0004, 0.0507], ["Si", 0.6661, 0.1662, 0.0504], ["Si", 0.8339, 0.4986, 0.0519], ["Si", 0.0011, 0.8349, 0.0521], ["Si", 0.0007, 0.3336, 0.0498], ["C", 0.1667, 0.5, 0.0635], ["C", 0.3333, 0.8333, 0.0635], ["C", 0.1667, 1.0, 0.0635], ["C", 0.3333, 0.3333, 0.0635], ["C", 0.5, 0.6667, 0.0635], ["C", 0.5, 0.1667, 0.0635], ["C", 0.6667, 0.5, 0.0635], ["C", 0.8333, 0.8333, 0.0635], ["C", 0.6667, 1.0, 0.0635], ["C", 0.8333, 0.3333, 0.0635], ["C", 0.0, 0.6667, 0.0635], ["C", 0.0, 0.1667, 0.0635], ["Si", 0.1667, 0.5, 0.1018], ["Si", 0.3333, 0.8333, 0.1018], ["Si", 0.1667, 1.0, 0.1018], ["Si", 0.3333, 0.3333, 0.1018], ["Si", 0.5, 0.6667, 0.1018], ["Si", 0.5, 0.1667, 0.1018], ["Si", 0.6667, 0.5, 0.1018], ["Si", 0.8333, 0.8333, 0.1018], ["Si", 0.6667, 1.0, 0.1018], ["Si", 0.8333, 0.3333, 0.1018], ["Si", 0.0, 0.6667, 0.1018], ["Si", 0.0, 0.1667, 0.1018], ["C", 0.1667, 0.6667, 0.1146], ["C", 0.3333, 0.0, 0.1146], ["C", 0.1667, 0.1667, 0.1146], ["C", 0.3333, 0.5, 0.1146], ["C", 0.5, 0.8333, 0.1146], ["C", 0.5, 0.3333, 0.1146], ["C", 0.6667, 0.6667, 0.1146], ["C", 0.8333, 0.0, 0.1146], ["C", 0.6667, 0.1667, 0.1146], ["C", 0.8333, 0.5, 0.1146], ["C", 0.0, 0.8333, 0.1146], ["C", 0.0, 0.3333, 0.1146], ["Si", 0.1667, 0.6667, 0.1527], ["Si", 0.3333, 0.0, 0.1527], ["Si", 0.1667, 0.1667, 0.1527], ["Si", 0.3333, 0.5, 0.1527], ["Si", 0.5, 0.8333, 0.1527], ["Si", 0.5, 0.3333, 0.1527], ["Si", 0.6667, 0.6667, 0.1527], ["Si", 0.8333, 0.0, 0.1527], ["Si", 0.6667, 0.1667, 0.1527], ["Si", 0.8333, 0.5, 0.1527], ["Si", 0.0, 0.8333, 0.1527], ["Si", 0.0, 0.3333, 0.1527], ["C", 1.0, 0.5, 0.1653], ["C", 0.1667, 0.8333, 0.1653], ["C", 0.0, 0.0, 0.1653], ["C", 0.1667, 0.3333, 0.1653], ["C", 0.3333, 0.6667, 0.1653], ["C", 0.3333, 0.1667, 0.1653], ["C", 0.5, 0.5, 0.1653], ["C", 0.6667, 0.8333, 0.1653], ["C", 0.5, 1.0, 0.1653], ["C", 0.6667, 0.3333, 0.1653], ["C", 0.8333, 0.6667, 0.1653], ["C", 0.8333, 0.1667, 0.1653], ["Si", 1.0, 0.5, 0.2036], ["Si", 0.1667, 0.8333, 0.2036], ["Si", 0.0, 0.0, 0.2036], ["Si", 0.1667, 0.3333, 0.2036], ["Si", 0.3333, 0.6667, 0.2036], ["Si", 0.3333, 0.1667, 0.2036], ["Si", 0.5, 0.5, 0.2036], ["Si", 0.6667, 0.8333, 0.2036], ["Si", 0.5, 1.0, 0.2036], ["Si", 0.6667, 0.3333, 0.2036], ["Si", 0.8333, 0.6667, 0.2036], ["Si", 0.8333, 0.1667, 0.2036], ["C", 0.1667, 0.6667, 0.2164], ["C", 0.3333, 0.0, 0.2164], ["C", 0.1667, 0.1667, 0.2164], ["C", 0.3333, 0.5, 0.2164], ["C", 0.5, 0.8333, 0.2164], ["C", 0.5, 0.3333, 0.2164], ["C", 0.6667, 0.6667, 0.2164], ["C", 0.8333, 0.0, 0.2164], ["C", 0.6667, 0.1667, 0.2164], ["C", 0.8333, 0.5, 0.2164], ["C", 0.0, 0.8333, 0.2164], ["C", 0.0, 0.3333, 0.2164], ["H", 0.1667, 0.6667, 0.238], ["H", 0.3333, 0.0, 0.238], ["H", 0.1667, 0.1667, 0.238], ["H", 0.3333, 0.5, 0.238], ["H", 0.5, 0.8333, 0.238], ["H", 0.5, 0.3333, 0.238], ["H", 0.6667, 0.6667, 0.238], ["H", 0.8333, 0.0, 0.238], ["H", 0.6667, 0.1667, 0.238], ["H", 0.8333, 0.5, 0.238], ["H", 0.0, 0.8333, 0.238], ["H", 0.0, 0.3333, 0.238], ["La", 0.5761, 0.5317, 0.7519], ["O", 0.54, 0.5021, 0.9671], ["O", 0.4701, 0.5874, 0.7912], ["O", 0.4389, 0.6268, 0.6555], ["O", 0.4049, 0.2826, 0.7623], ["O", 0.5064, 0.0084, 0.5902], ["O", 0.3146, 0.1613, 0.9669], ["Ba", 0.3305, 0.718, 0.8547], ["O", 0.1409, 0.5377, 0.7177], ["O", 0.4368, 0.9652, 0.7393], ["O", 0.7344, 0.1911, 0.7091], ["Ba", 0.6795, 0.6839, 0.6859], ["O", 0.7975, 0.6635, 0.6459], ["O", 0.9786, 0.7778, 0.9123], ["Ba", 0.5948, 0.9423, 0.9321], ["Ba", 0.3399, 0.7792, 0.6949], ["La", 0.1593, 0.702, 0.933], ["O", 0.8263, 0.6679, 0.5879], ["La", 0.3956, 0.5544, 0.9385], ["La", 0.1158, 0.974, 0.8316], ["Ba", 0.8502, 0.8923, 0.6196], ["Ba", 0.8858, 0.117, 0.6756], ["O", 0.8472, 0.1607, 0.5873], ["Ba", 0.2166, 0.4251, 0.6739], ["O", 0.0479, 0.455, 0.7802], ["Ba", 0.1087, 0.3122, 0.6067], ["La", 0.9216, 0.6343, 0.8728], ["O", 0.9515, 0.3394, 0.6439], ["La", 0.6761, 0.9691, 0.7383], ["O", 0.9293, 0.1815, 0.7486], ["O", 0.6517, 0.6865, 0.9136], ["O", 0.6962, 0.354, 0.9669], ["O", 0.6756, 0.9918, 0.6433], ["La", 0.5213, 0.5328, 0.8744], ["O", 0.9635, 0.9584, 0.967], ["Ba", 0.8186, 0.9214, 0.8799], ["O", 0.2953, 0.4643, 0.8546], ["O", 0.6427, 0.8073, 0.5881], ["O", 0.0354, 0.0326, 0.5864], ["O", 0.3869, 0.3645, 0.911], ["Ba", 0.1208, 0.1261, 0.9298], ["La", 0.8099, 0.7225, 0.9477], ["O", 0.776, 0.6612, 0.7797], ["O", 0.8782, 0.2868, 0.8402], ["O", 0.5137, 0.6991, 0.7311], ["La", 0.6905, 0.7736, 0.8092], ["O", 0.0157, 0.5052, 0.9002], ["La", 0.5629, 0.2369, 0.6937], ["O", 0.1386, 0.8292, 0.9676], ["O", 0.837, 0.9242, 0.715], ["La", 0.8669, 0.3158, 0.9335], ["O", 0.0008, 0.5144, 0.9654], ["O", 0.6812, 0.4628, 0.8577], ["O", 0.9954, 0.4752, 0.5872], ["O", 0.7313, 0.2915, 0.7768], ["O", 0.3838, 0.1133, 0.8193], ["La", 0.4537, 0.8047, 0.6222], ["O", 0.6899, 0.9694, 0.7868], ["O", 0.6644, 0.3392, 0.5874], ["O", 0.5858, 0.7626, 0.8531], ["O", 0.5541, 0.2559, 0.6496], ["O", 0.1781, 0.3484, 0.9635], ["Ba", 0.2756, 0.0534, 0.6247], ["O", 0.4932, 0.0265, 0.966], ["Ba", 0.8828, 0.5298, 0.806], ["O", 0.1375, 0.1868, 0.6517], ["La", 0.9013, 0.2002, 0.7957], ["Ba", 0.3112, 0.3296, 0.8086], ["O", 0.3583, 0.7164, 0.909], ["O", 0.3435, 0.2336, 0.5864], ["Ba", 0.5875, 0.4899, 0.6168], ["Ba", 0.0096, 0.6342, 0.6255], ["La", 0.5032, 0.2609, 0.9385], ["O", 0.2848, 0.8278, 0.6497], ["O", 0.3278, 0.6862, 0.9667], ["Ba", 0.6165, 0.2057, 0.8564], ["O", 0.1688, 0.8336, 0.5895], ["O", 0.823, 0.1499, 0.9665], ["O", 0.8755, 0.7955, 0.8428], ["O", 0.9272, 0.1734, 0.9072], ["Ba", 0.3046, 0.6589, 0.7627], ["La", 0.7202, 0.2112, 0.6207], ["La", 0.4899, 0.1337, 0.7752], ["O", 0.6436, 0.4512, 0.7125], ["Ba", 0.0564, 0.0421, 0.7455], ["O", 0.6306, 0.1962, 0.9094], ["La", 0.9192, 0.3858, 0.7368], ["La", 0.0587, 0.3185, 0.8704], ["O", 0.0504, 0.0855, 0.7971], ["O", 0.1088, 0.74, 0.8426], ["O", 0.6571, 0.8074, 0.9672], ["O", 0.3233, 0.6265, 0.5878], ["O", 0.0803, 0.1114, 0.8623]]}, "definitions": "The barrier for holes is the channel's valence edge less the insulator's, and that for electrons is the insulator's conduction edge less the channel's. By our own rule, the glass's valence edge passes over one filled level for every 20 anions, which in oxides usually puts it 0.2 to 0.7 eV under the highest, and with nitrogen can put it further. Its conduction edge passes over up to as many empty levels that are spread over fewer than ten atoms.", "run_times": ["r²SCAN and HSE06 on the channel's crystal (8 atoms): 8 s on 16 vCPUs (Intel Xeon).", "melt, quench and vibrations of the glass with PET-MAD, 6 runs (90 atoms): 2,168 to 2,321 s each on 4 vCPUs (AMD EPYC).", "r²SCAN relaxation of the glass in the DFT code, 6 runs (90 atoms): 273 to 904 s each on 16 vCPUs (AMD EPYC, Intel Xeon).", "levels of the glass in the DFT code, once with HSE06 and twice with dielectric-dependent PBE0, 6 runs (90 atoms): 292 to 607 s each on 16 vCPUs (AMD EPYC, Intel Xeon).", "melt and quench of the insulator on the channel with PET-MAD, 10 runs (261 atoms): 976 to 1,851 s each on 16 vCPUs (AMD EPYC).", "r²SCAN relaxation of the stack in the DFT code, 10 runs (357 atoms): 271 to 457 s each on 16 vCPUs (AMD EPYC, Intel Xeon)."]}